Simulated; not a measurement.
{"formula": "BaZnOS", "space_group": "Pca2_1", "property": "band gap under pressure", "method": {"name": "r²SCAN, from cells of slightly less and more volume with the shape and atoms relaxed, at 0 K", "program": "dft", "known_error": "In our tests of r²SCAN on nine mostly stiff crystals without moments, the gap's dE/d ln V was on average 1.0 eV from the measured one and its dE/dP 7 meV per GPa, though a soft crystal's error per GPa can be many times that."}, "notes": ["The remaining notes are on the crystal's structure and ground state.", "The gap of an oxide of Zn, Cd, In or tetravalent Sn in r²SCAN is often half the real one."], "structure": {"cell": {"a": 6.295, "b": 8.907, "c": 6.024}, "sites": [["Ba", "4a", 0.0216, 0.1988, 0], ["Zn", "4a", 0.0953, 0.5748, 0.0269], ["O", "4a", 0.1291, 0.535, 0.362], ["S", "4a", 0.0239, 0.836, 0.0019]], "relaxed_in": "r²SCAN", "starting_structure": "a calculated one from the Open Quantum Materials Database"}, "values": {"gap_slope_with_pressure_meV_per_GPa": 32.3, "gap_slope_with_log_volume_eV": -1.35, "least_direct_gap_slope_with_log_volume_eV": -1.35, "hydrostatic_bulk_modulus_GPa": 41.8}, "ground_state": {"method": "r²SCAN", "program": "dft", "energy_above_hull_meV_per_atom": 96, "band_gap_eV": 2.3, "magnetic_order": "none"}, "notes_on_the_results": {"notes": ["With 2% less and more volume (steps of 0.02 in ln V), and the shape and atoms relaxed, the pressure changes by +0.84 and −0.83 GPa, which is a bulk modulus of 41.8 GPa. Each 1% of volume changes a by 0.21%, b by 0.54% and c by 0.25%.", "The r²SCAN gap changes by +26 meV when squeezed and by −28 meV when stretched, so dE/d ln V is −1.35 eV and dE/dP is 32.3 meV per GPa.", "The gap stays direct, so the least direct gap has nearly the same slope.", "The remaining notes are on the crystal's structure and ground state.", "The crystal lies 96 meV per atom above another structure of this formula, a measured one (COD 4310117) in space group Cmcm."]}, "run_times": {"this_property": ["r²SCAN relaxation in a fixed cell, 6 runs (16 atoms, 120 k-points): from 9 s (3 steps) to 50 s (6 steps) on 16 vCPUs, summing to 2.9 min.", "r²SCAN single point with band energies, 3 runs (16 atoms, bands at 47 k-points): from 15 s to 18 s (both of those: 36 k-points) on 16 vCPUs (Intel Xeon), summing to 49 s.", "Together these used 59 vCPU-minutes."]}}